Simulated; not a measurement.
{"formula": "Zr2TiAl3", "space_group": "P6_3/mmc", "property": "plasma frequency and Fermi velocity", "method": {"name": "r²SCAN", "program": "The DFT code and BoltzTraP2 26.3.1", "known_error": "In our tests on 28 metals, its plasma frequencies missed the measured ones by 13% in the median and were mostly too high, most of all in the magnets Fe and FeSn, at 1.7 and 2.6 times the measured."}, "notes": ["BoltzTraP2 interpolated the bands from 488 irreducible k-points. The sums over the Fermi surface are at 300 K, without spin–orbit coupling. The plasma frequency is Drude's, unscreened. All electrons are taken to have one mean free path λ, which isn't calculated. Correlations that make electrons heavier are left out.", "These are the figures of the magnetic order that is given, and can change much with that order.", "The remaining notes are on the crystal's structure and ground state.", "r²SCAN can give a metal moments that are too large, or that the real one lacks, and can choose the wrong order."], "values": {"plasma_frequency_eV": 2.28, "rms_fermi_velocity_1e5_m_per_s": 2.08, "resistivity_times_mean_free_path_1e-16_ohm_m2": 22.1, "lowest_plasma_frequency_eV": 1.94, "highest_plasma_frequency_eV": 2.43, "resistivity_times_mean_free_path_along_best_axis_1e-16_ohm_m2": 20.1, "resistivity_times_mean_free_path_along_worst_axis_1e-16_ohm_m2": 27.5, "spin_polarisation_of_current_percent": 30}, "structure": {"cell": {"a": 5.413, "c": 8.715}, "sites": [["Zr", "4f", "1/3", "2/3", 0.0534], ["Ti", "2a", 0, 0, 0], ["Al", "6h", 0.8287, 0.6574, 0.25]], "relaxed_in": "r²SCAN", "starting_structure": "a calculated one from the Alexandria database"}, "ground_state": {"method": "r²SCAN", "program": "dft", "energy_above_hull_meV_per_atom": 33, "magnetic_order": "ferromagnetic"}, "notes_on_the_results": {"notes": ["The plasma frequency is 2.43 eV in the ab plane and 1.94 along c, with a root mean square of 2.28.", "The resistivity times λ is 20.1 × 10⁻¹⁶ Ω m² in the ab plane and 27.5 along c, with a harmonic mean of 22.1.", "The mean plasma frequency is 1.84 eV for the majority spin and 1.34 eV for the minority spin, which add in squares. In these sums the two spins have 0.57 and 0.28 states per eV and atom, with root-mean-square velocities of 2.05 and 2.13 × 10⁵ m/s. With one relaxation time, the current's spin polarisation is 30%, in favour of the majority spin."]}, "run_times": {"this_property": ["r²SCAN single point with band energies, 7 runs (12 atoms, 600 k-points, spin-polarised): from 17 s (bands at 48 k-points) to 33 s (bands at 320 k-points) on 16 vCPUs (AMD EPYC), summing to 3.0 min.", "BoltzTraP2, band interpolation and Boltzmann transport, 4 runs (12 atoms, 16 bands): from 5 s (48 irreducible k-points) to 7 s (488 irreducible k-points) on 4 vCPUs (Intel Xeon), summing to 22 s.", "Together these used 50 vCPU-minutes."]}}